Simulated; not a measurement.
{"formula": "Sr2HfO4", "space_group": "Pbam", "property": "relaxed structure and formation energy", "method": {"name": "r²SCAN", "program": "dft", "known_error": "On oxides and halides in our tests, it missed measured formation enthalpies by 0.07 eV per atom and volumes by 1% on average. Its competing phases and elements may have used any of our builds. Put on one zero, their energies agreed within 0.13 meV per atom in nine of ten, but about one magnetic run in fifty ended in another state."}, "notes": ["A learned potential took the relaxation's first steps, and DFT finished it. No distortion of lower symmetry was looked for, except any that an order of spins or orbitals brings, so the crystal may be unstable against one.", "The values with spin–orbit coupling rest on a further run, with no atom moved. All the others leave it out.", "The hull is built from a list of measured and predicted phases of these elements, in the same method. Most of those were relaxed by a learned potential and then loosely by DFT, which in a few left the potential's cell as it was.", "In our tests the cohesive energies of 22 transition metals missed by 0.4 eV per atom on average, and a compound carries its elements' errors in proportion.", "A label such as O1 counts that element's sites, in the structure's order.", "The formation energy is relative to fcc Sr (ferromagnetic in r²SCAN, unlike the real metal; the moments lower that metal by about 8 meV per Sr atom), hcp Hf and O₂ molecules.", "The gap in r²SCAN is typically 20 to 30% too narrow, by our tests."], "structure": {"cell": {"a": 6.047, "b": 10.249, "c": 3.352}, "sites": [["Sr", "4g", 0.0665, 0.3204, 0], ["Hf", "2b", 0, 0, 0.5], ["O", "4g", 0.2129, 0.0461, 0], ["O", "4h", 0.1314, 0.8149, 0.5]], "relaxed_in": "r²SCAN", "before_relaxation": {"source": "a calculated one from the Materials Project", "space_group": "Pbam", "cell": {"a": 6.078, "b": 10.342, "c": 3.37}, "sites": [["Sr", "4g", 0.0661, 0.3206, 0], ["Hf", "2b", 0, 0, 0.5], ["O", "4g", 0.2124, 0.0455, 0], ["O", "4h", 0.131, 0.8157, 0.5]]}}, "values": {"formation_energy_eV_per_atom": -3.412, "energy_above_hull_meV_per_atom": 47, "cohesive_energy_eV_per_atom": 6.46, "band_gap_eV": 3.96, "gap_is_direct": true, "least_direct_gap_eV": 3.96, "density_g_per_cm3": 6.68, "volume_Å3_per_atom": 14.84, "magnetic_order": "none", "formation_energy_with_spin_orbit_eV_per_atom": -3.41, "band_gap_with_spin_orbit_eV": 3.96, "least_direct_gap_with_spin_orbit_eV": 3.96, "dimensions_of_bonding": 3, "is_polar": false, "nearest_neighbours_Å": {"Hf–O": 2.06, "Sr–O": 2.48}, "neighbours": {"Sr": "7 O at 2.48 to 2.95 Å", "Hf": "6 O (2 at 2.06 and 4 at 2.17 Å) [HfO₆ octahedron, angles 79 to 101°]", "O1": "2 Hf at 2.17 Å (101° apart) and 3 Sr (1 at 2.54, 1 at 2.67 and 1 at 2.95 Å)", "O2": "1 Hf at 2.06 Å and 4 Sr at 2.48 Å"}, "shortest_distances_of_other_pairs_Å": {"Sr–Sr": 3.35, "Hf–Hf": 3.35, "Sr–Hf": 3.61}, "lowest_mixture_of_other_formulas": [{"formula": "SrHfO3", "space_group": "Pnma", "share_of_atoms": 0.714, "formation_energy_eV_per_atom": -3.652, "structure_is_from": "the Materials Project"}, {"formula": "SrO", "space_group": "Fm-3m", "share_of_atoms": 0.286, "formation_energy_eV_per_atom": -2.976, "structure_is_from": "the Materials Project"}], "energy_above_that_mixture_meV_per_atom": 47}, "notes_on_the_results": {"notes": ["Through its 7 O, Sr shares faces with 2 Sr, edges with 3 Sr and 4 Hf, and corners with 6 Sr and 2 Hf. Through its 6 O, Hf shares edges with 8 Sr and 2 Hf, and corners with 4 Sr.", "Another structure of this formula, one from the Materials Project in space group P4_2/ncm, lies 36 meV per atom below the crystal. That structure has a formation energy of −3.447 eV per atom and 15.2 Å³ per atom, and is listed with 28 atoms in its primitive cell. On its own mesh of k-points, that structure's gap is 4.4 eV in r²SCAN.", "No moments survive from a start with parallel spins.", "The band gap is direct, at Γ."]}, "run_times": {"relaxation_and_ground_state": ["The learned potential PET-MAD, first guess at the structure, which DFT may not use (14 atoms): 13 s on 4 vCPUs (Intel Xeon).", "r²SCAN single point, 3 runs (14 atoms): from 10 s (30 k-points) to 16 s (180 k-points) on 4 vCPUs (AMD EPYC), summing to 41 s.", "r²SCAN relaxation (14 atoms, 48 k-points, 5 steps): 18 s on 4 vCPUs (AMD EPYC).", "r²SCAN single point with band energies (14 atoms, 48 k-points, bands at 84 k-points): 9 s on 16 vCPUs (AMD EPYC).", "r²SCAN single point with band energies (14 atoms, 48 k-points, bands at 14 k-points): 10 s on 4 vCPUs (AMD EPYC).", "r²SCAN+SOC single point with band energies (14 atoms, 30 k-points, bands at 12 k-points): 11 s on 16 vCPUs (AMD EPYC).", "Together these used 11 vCPU-minutes."]}}